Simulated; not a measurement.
{"formula": "Cu3AuZn6", "space_group": "P2_1/m", "property": "Bader charges", "method": {"name": "r²SCAN, with Bader's analysis of the density", "program": "our DFT code", "known_error": "In our tests on over 100 crystals, our DFT code's and VASP's mean charges of an element differed by 0.01 e in the median, and by about 0.3 e at most, in perchlorates, where our DFT code's match a calculation with all the electrons."}, "notes": ["Sites are numbered by element in the order of the structure's list, and are given only where an element's atoms differ by 0.05 e or more.", "A Bader charge is not an oxidation state: in a salt it's usually smaller, and in an alloy it also counts how the atoms share the space.", "Our own script averages the atoms' charges, and gives any maximum of the density on a bond between two like atoms of a non-metal or metalloid to those atoms.", "Electrons between the atoms, as in an electride, count as an atom's unless the density has a maximum there.", "The values leave out spin–orbit coupling."], "structure": {"cell": {"a": 7.146, "b": 4.272, "c": 9.352, "beta": 109.56}, "sites": [["Cu", "2e", 0.1031, 0.25, 0.2278], ["Cu", "2e", 0.2964, 0.25, 0.0314], ["Cu", "2e", 0.6987, 0.25, 0.6419], ["Au", "2e", 0.88, 0.25, 0.4224], ["Zn", "2e", 0.0852, 0.25, 0.7414], ["Zn", "2e", 0.3099, 0.25, 0.5215], ["Zn", "2e", 0.4827, 0.25, 0.3219], ["Zn", "2e", 0.5008, 0.25, 0.8355], ["Zn", "2e", 0.6945, 0.25, 0.1245], ["Zn", "2e", 0.8975, 0.25, 0.9351]], "relaxed_in": "r²SCAN", "starting_structure": "a calculated one from the Alexandria database"}, "values": {"mean_charges_e": {"Cu": -0.14, "Au": -0.7, "Zn": 0.19}, "charges_of_unlike_sites_e": {"Cu1": -0.09, "Cu2": -0.2, "Cu3": -0.12, "Zn1": 0.29, "Zn2": 0.3, "Zn3": 0.16, "Zn4": 0.08, "Zn5": 0.15, "Zn6": 0.13}, "mean_basin_volumes_Å3": {"Cu": 12.9, "Au": 19.4, "Zn": 12.7}}, "ground_state": {"method": "r²SCAN", "program": "our DFT code", "energy_above_hull_meV_per_atom": 36, "magnetic_order": "none"}, "run_times": {"this_property": ["Our DFT code, r²SCAN single point with Bader charges (20 atoms, 324 k-points): 84 s on 16 vCPUs (Intel Xeon)."]}}